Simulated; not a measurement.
{"formula": "Ta3W", "space_group": "Fm-3m", "property": "surface energy and work function", "of": {"face": "(1 0 0)", "terminations": ["2 Ta, with TaW at 1.63 Å beneath it as cut", "TaW, with 2 Ta at 1.63 Å beneath it as cut"]}, "method": {"name": "r²SCAN on a slab", "program": "dft", "known_error": "In our r²SCAN tests, work functions were 0.2 eV too low on average and up to 0.7 (37 faces of 16 crystals), and five elements' mean surface energies within 21% of measurement; compounds' are untested."}, "notes": ["The surface stress is rough: in our test on one face of a metal, it went from 0.8 to 1.9 N/m with the mesh and the thickness.", "The cut breaks 28.2 Ta–Ta (2.83 to 3.26 Å) and 28.2 Ta–W (2.83 to 3.26 Å) bonds per nm², for the two new faces together.", "The slab's two sides differ, so its energy and stress are their means, and any pair of numbers is in the order of the terminations.", "The slab is bare and stoichiometric. A learned potential (PET-OMat) chose its cut and starting positions, from which r²SCAN relaxed it, with its middle held. A reconstruction may have been missed, and no other thickness was tried.", "The values leave out spin–orbit coupling."], "caution": "The crystal's structure or ground state is in some doubt; see the notes after the results.", "values": {"mean_surface_energy_J_per_m2": 3.16, "work_function_eV": [3.81, 3.79], "mean_tensile_surface_stress_averaged_over_directions_N_per_m": 0.6, "outer_atoms_move_out_from_slab_middle_A": [{"Ta": -0.18}, {"Ta": -0.1, "W": -0.29}]}, "structure": {"cell": {"a": 6.526}, "sites": [["Ta", "4a", 0, 0, 0], ["Ta", "8c", 0.25, 0.25, 0.25], ["W", "4b", 0.5, 0.5, 0.5]], "relaxed_in": "r²SCAN", "starting_structure": "an ordered model of a disordered alloy, made by putting other elements into a structure from the Materials Project or the Crystallography Open Database and relaxing it with the learned potential PET-OMat", "slab": {"atoms": 20, "thickness_A": 16.3, "surface_cell": {"a": 4.61, "b": 4.61, "gamma": 90.0}}}, "ground_state": {"method": "r²SCAN", "program": "dft", "energy_above_hull_meV_per_atom": 24, "magnetic_order": "none"}, "notes_on_the_results": {"notes": ["The remaining notes are on the crystal's structure and ground state.", "The crystal lies 24 meV per atom above another structure of this formula, one from Alexandria in space group Immm."]}, "run_times": {"this_property": ["The learned potential PET-OMat, first guess at the structure, which DFT may not use (4 atoms): 7 s on 4 vCPUs (Intel Xeon).", "The learned potential PET-OMat, screening and relaxations of candidate slabs, 3 runs (at most 112 atoms): from 21 s (1 face) to 48 s (8 faces) on 16 vCPUs (Intel Xeon), summing to 97 s.", "r²SCAN relaxation in a fixed cell (28 atoms, 48 k-points, cell with vacuum, 5 steps): 3.3 min on 4 vCPUs (Intel Xeon Platinum 8375C).", "r²SCAN relaxation in a fixed cell, 3 runs (cell with vacuum): from 15 s (20 atoms, 64 k-points, 5 steps) to 37 s (32 atoms, 40 k-points, 7 steps) on 16 vCPUs, summing to 71 s.", "r²SCAN single point, 7 runs: from 19 s (4 atoms, 2,592 k-points) to 5.9 min (32 atoms, 84 k-points, cell with vacuum) on 4 vCPUs, summing to 12 min.", "r²SCAN single point (20 atoms, 144 k-points, cell with vacuum): 17 s on 16 vCPUs (AMD EPYC).", "Together these used 1.9 vCPU-hours.", "These runs were for 4 cuts of its faces together."]}}